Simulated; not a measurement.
{"formula": "La6Ir2SeS3", "space_group": "C2/m", "property": "electric field gradients and quadrupole couplings", "method": {"name": "r²SCAN+rVV10", "program": "dft", "known_error": "These runs use's own PAW data, which differ from the ground state's."}, "notes": ["The gradients are for atoms at rest. Vzz is the tensor's principal value of largest size. A coupling is the size of eQVzz/h, for the isotope's tabulated quadrupole moment Q (Stone, IAEA, INDC(NDS)-0833, 2021). A site's number counts its element's sites in the structure's order.", "Spin–orbit coupling is left out, which can move the gradients at and beside Ir. In our tests it moved some heavy elements' by next to nothing, and Bi's in Bi₂Se₃ by over half."], "structure": {"cell": {"a": 18.453, "b": 4.15, "c": 8.62, "beta": 104.81}, "sites": [["La", "4i", 0.1712, 0, 0.5775], ["La", "4i", 0.172, 0, 0.1032], ["La", "4i", 0.492, 0, 0.737], ["Ir", "4i", 0.333, 0, 0.667], ["Se", "2a", 0, 0, 0], ["S", "2c", 0, 0, 0.5], ["S", "4i", 0.3405, 0, 0.1615]], "relaxed_in": "r²SCAN+rVV10", "starting_structure": "a calculated one from the Alexandria database"}, "values": {"sites": {"La1": {"Vzz_1e21_V_per_m2": -5.46, "asymmetry": 0.14, "isotope": "139La", "quadrupole_coupling_size_MHz": 27.2, "highest_NQR_line_MHz": 5.82}, "La2": {"Vzz_1e21_V_per_m2": -2.36, "asymmetry": 0.54, "isotope": "139La", "quadrupole_coupling_size_MHz": 11.7, "highest_NQR_line_MHz": 2.44}, "La3": {"Vzz_1e21_V_per_m2": 1.44, "asymmetry": 0.44, "isotope": "139La", "quadrupole_coupling_size_MHz": 7.17, "highest_NQR_line_MHz": 1.51}, "Ir": {"Vzz_1e21_V_per_m2": -14.8, "asymmetry": 0.57, "Vzz_axis": "at 69° to its shortest bond (to La)", "isotope": "191Ir", "quadrupole_coupling_size_MHz": 292, "highest_NQR_line_MHz": 154}, "Se": {"Vzz_1e21_V_per_m2": 1.84, "asymmetry": 0.42}, "S1": {"Vzz_1e21_V_per_m2": 0.78, "asymmetry": 0.7, "isotope": "33S", "quadrupole_coupling_size_MHz": 1.31, "highest_NQR_line_MHz": 0.705}, "S2": {"Vzz_1e21_V_per_m2": -0.55, "asymmetry": 0.35, "isotope": "33S", "quadrupole_coupling_size_MHz": 0.925, "highest_NQR_line_MHz": 0.472}}}, "ground_state": {"method": "r²SCAN+rVV10", "program": "dft", "energy_above_hull_meV_per_atom": 29, "magnetic_order": "none"}, "notes_on_the_results": {"notes": ["By Löwdin's projections in the DFT code, Ir's d orbitals hold 8.15 electrons, and dxy + dx²−y² − (dxz + dyz)/2 − dz² is 0.00, with z along the axis of Vzz. These counts move charge from anions to cations, so they compare only between sites with like neighbours, and to about 0.03 electron. A positive imbalance makes Vzz more positive, but uneven p orbitals, which aren't counted, often outweigh it.", "The gradient at Ir is less sure than the known error says.", "At La1, La2, La3, Se, S1 and S2, a coarser mesh of k-points may change the gradient by up to a quarter, or by 0.04 × 10²¹ V/m² where it is small."]}, "run_times": {"this_property": ["r²SCAN+rVV10 single point with electric field gradients (12 atoms, 600 k-points): 4.3 min on 4 vCPUs (Intel Xeon).", "r²SCAN+rVV10 single point with electric field gradients on a coarser k-mesh as a check (12 atoms, 288 k-points): 89 s on 4 vCPUs (Intel Xeon).", "r²SCAN+rVV10 single point (12 atoms, 288 k-points): 28 s on 16 vCPUs (AMD EPYC).", "Together these used 30 vCPU-minutes."]}}